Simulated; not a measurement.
{"formula": "BaMg2As2", "space_group": "P-3m1", "property": "lattice thermal conductivity", "of": {"temperature_K": 300}, "method": {"name": "the phonons' Boltzmann equation with three-phonon, four-phonon and isotope scattering, and wave-like tunnelling between branches, on forces from r²SCAN+rVV10", "program": "The DFT code, phono3py 4.13 and FourPhonon 1.3, with our own scripts for the force constants", "known_error": "In our test of r²SCAN near 300 K on 44 crystals that are bonded in three dimensions, it lay typically 13% above single crystals' measured values and 50% above polycrystals', and one in ten was off by a factor of 2."}, "notes": ["The crystal is taken as perfectly ordered, and any mixing of its elements on one kind of site, as in a solid solution, would usually lower the conductivity, and greatly if their masses differ widely.", "The conductivity is a mean over directions, for the perfect lattice as it is at 0 K, whether or not that survives to this temperature.", "The force constants were fitted to the forces in 114 randomly displaced supercells, with Born charges found by perturbation theory with r²SCAN.", "The strongest bonds set the cubic forces' share, which says little of a loosely held atom.", "The carriers' medians are weighted by the heat that each mode carries, and that of the free path needn't be the product of the other two. These medians follow whichever modes still carry the heat, so more scattering can raise them.", "Branches are counted from the lowest at each wavevector.", "The phonons' mesh has 2,601 wavevectors, and a listed mode's share of the heat is that of all its equivalent wavevectors together. The modes nearest Γ also stand for the longer waves that the mesh misses, so their shares, and those of the lowest frequencies, depend on the mesh.", "Tunnelling between branches is in the conductivity, and is left out of the shares of the heat and of the medians. Tunnelling isn't calculated again for any figure in grains, with one isotope or without four-phonon scattering.", "The grains' walls are taken to scatter every phonon.", "Wavevectors q are in the reciprocal axes of the conventional cell.", "The remaining notes are on the crystal's structure and ground state.", "The gap in r²SCAN+rVV10 is typically 20 to 30% too narrow, by our tests."], "structure": {"cell": {"a": 4.47, "c": 7.723}, "sites": [["Ba", "1a", 0, 0, 0], ["Mg", "2d", "1/3", "2/3", 0.3772], ["As", "2d", "1/3", "2/3", 0.7265]], "relaxed_in": "r²SCAN+rVV10", "starting_structure": "a calculated one from the Materials Project"}, "values": {"conductivity_W_per_m_K": 6.7, "conductivity_by_axis_W_per_m_K": {"a": 7.2, "b": 7.2, "c": 5.8}, "isotopically_pure_conductivity_W_per_m_K": 6.8, "conductivity_in_100_nm_grains_W_per_m_K": 4.2, "lattice_thermal_diffusivity_mm2_per_s": 4.6, "isochoric_heat_capacity_MJ_per_m3_K": 1.46, "heat_carriers": {"median_free_path_nm": 43, "median_speed_km_per_s": 2.4, "median_lifetime_ps": 16, "percent_of_heat_capacity_that_carries_half_the_heat": 1.9}, "frequency_below_which_heat_is_carried_cm-1": {"50%": 60, "90%": 127}, "percent_of_heat_by_frequency_cm-1": {"0 to 20": 10, "20 to 40": 25, "40 to 60": 16, "60 to 80": 17, "80 to 100": 9, "100 to 120": 11, "120 to 140": 7, "140 to 160": 2, "over 160": 3}, "percent_of_heat_by_branch": {"1": 31, "2": 18, "3": 22, "4": 8, "5": 7, "6": 4, "7 to 15": 11}, "modes_that_carry_the_most_heat": [{"branch": 3, "at": "q = (1/17, 0, 0)", "equivalent_wavevectors": 6, "frequency_cm-1": 24, "speed_km_per_s": 4.8, "lifetime_ps": 79, "percent_of_heat": 3.6}, {"branch": 2, "at": "q = (1/17, 0, 1/9)", "equivalent_wavevectors": 6, "frequency_cm-1": 20, "speed_km_per_s": 2.8, "lifetime_ps": 200, "percent_of_heat": 2.7}, {"branch": 1, "at": "q = (1/17, 0, 0)", "equivalent_wavevectors": 6, "frequency_cm-1": 14, "speed_km_per_s": 2.9, "lifetime_ps": 160, "percent_of_heat": 2.5}, {"branch": 1, "at": "q = (1/17, 0, 1/9)", "equivalent_wavevectors": 6, "frequency_cm-1": 19, "speed_km_per_s": 2.6, "lifetime_ps": 200, "percent_of_heat": 2.4}, {"branch": 1, "at": "q = (0, 1/17, 1/9)", "equivalent_wavevectors": 6, "frequency_cm-1": 20, "speed_km_per_s": 2.9, "lifetime_ps": 160, "percent_of_heat": 2.2}, {"branch": 3, "at": "q = (0, 0, 1/9)", "equivalent_wavevectors": 2, "frequency_cm-1": 23, "speed_km_per_s": 4.7, "lifetime_ps": 130, "percent_of_heat": 1.9}, {"branch": 3, "at": "q = (0, 1/17, 1/9)", "equivalent_wavevectors": 6, "frequency_cm-1": 33, "speed_km_per_s": 4.6, "lifetime_ps": 51, "percent_of_heat": 1.9}, {"branch": 1, "at": "q = (1/17, 1/17, 0)", "equivalent_wavevectors": 6, "frequency_cm-1": 23, "speed_km_per_s": 2.5, "lifetime_ps": 170, "percent_of_heat": 1.7}], "heat_capacity_weighted_anharmonic_linewidth_percent_of_frequency": 0.97, "cubic_forces_at_classical_thermal_displacements_percent_of_harmonic": 18, "four_phonon_percent_of_heat_carrying_phonons_scattering": 7, "tunnelling_percent_of_conductivity": 1}, "ground_state": {"method": "r²SCAN+rVV10", "program": "dft", "energy_above_hull_meV_per_atom": 0, "magnetic_order": "none"}, "notes_on_the_results": {"notes": ["The conductivity would be 9% higher without four-phonon scattering, and 3% lower in the relaxation-time approximation.", "Our own correction for the longest sound waves, which phono3py's mesh samples poorly, gives 9% of the conductivity.", "A separate calculation of its harmonic spectrum, by frozen waves, found no imaginary mode at its own wavevectors."]}, "run_times": {"this_property": ["Drawing of randomly displaced supercells: 1 s on 4 vCPUs (AMD EPYC).", "r²SCAN+rVV10 single point, 74 runs: from 11 s (25 atoms, 12 k-points) to 50 s (30 atoms, 2×2×2 k-mesh) on 16 vCPUs, summing to 24 min.", "r²SCAN+rVV10 single point, 44 runs: from 28 s (20 atoms, 12 k-points) to 48 s (25 atoms, 8 k-points) on 4 vCPUs (AMD EPYC), summing to 26 min.", "r²SCAN DFPT permittivity and Born charges with their ground state (5 atoms, 144 k-points, 600-point k-mesh for the field's response in a reduced basis): 1.9 min on 4 vCPUs (AMD EPYC).", "phono3py and FourPhonon, phonon Boltzmann transport with three-phonon scattering and randomly sampled four-phonon processes, after a fit of force constants to given forces (5 atoms, 2,601 three-phonon q-points): 2.7 min on 16 vCPUs (AMD EPYC).", "Together these used 9.1 vCPU-hours."]}}